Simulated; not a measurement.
{"formula": "MnSiO3", "space_group": "C2/c", "property": "the elastic constants, and the bulk, shear and Young's moduli", "method": {"name": "small strains, starting from the crystal as relaxed in MS2", "program": "VASP 6.6.1", "run_in": "MS2", "as_run": ["VASP strained the relaxed crystal, in MS2."], "by_quantity": ["bulk modulus: MS2, Hill's mean"], "in_general": "The cell is strained slightly along each independent direction, its atoms are relaxed, and the elastic constants are read from the stresses, in the ground state's own method and magnetic order. The moduli are Hill's means for a dense polycrystal at 0 K. They say how a perfect crystal gives at first, and nothing of when it yields or breaks. Our DFT code, VASP or ABINIT gives the forces and stresses, and our own scripts fit the constants to them. Outside our DFT code they also relax the atoms, and they correct VASP's stress for its cutoff."}, "notes": ["VASP strained the relaxed crystal, in MS2."], "structure": {"cell": {"a": 9.87, "b": 9.338, "c": 5.321, "beta": 109.58}, "sites": [["Mn", "4e", 0, 0.1074, 0.25], ["Mn", "4e", 0, 0.7528, 0.25], ["Si", "8f", 0.1999, 0.4166, 0.2322], ["O", "8f", 0.1249, 0.0845, 0.6583], ["O", "8f", 0.1255, 0.2635, 0.1341], ["O", "8f", 0.1454, 0.4759, 0.4724]], "relaxed_in": "MS2", "starting_structure": "a measured one from the Crystallography Open Database"}, "values": {"bulk_modulus_in_GPa": 93, "shear_modulus_in_GPa": 45, "Young's_modulus_in_GPa": 117}, "notes_on_the_results": {"notes": ["Elastic constants in GPa (atoms relaxed under strains of about 1%, x along a and y in the plane of a and b): C₁₁ = 135, C₁₂ = 62.1, C₁₃ = 61.9, C₂₂ = 122, C₂₃ = 84.6, C₃₃ = 257, C₄₄ = 56.5, C₅₅ = 38.7, C₆₆ = 44.9, C₁₅ = 20.7, C₂₅ = 19.5, C₃₅ = 25.4, C₄₆ = 2.5.", "A polycrystal, by Hill's mean: bulk modulus 92.7 GPa, shear modulus 45.5 GPa, Young's modulus 117 GPa, Poisson's ratio 0.29."]}, "run_times": {"this_calculation": ["The learned potential PET-OMat, finite-difference Hessian to precondition DFT's relaxation, 9 runs (40 atoms): 12 to 30 s each on 4 vCPUs (AMD EPYC), summing to 3.7 min.", "VASP, MS2 relaxation in a fixed cell for the elastic constants, 9 runs (40 atoms, 45 k-points, spin-polarised): from 38 min (2 steps) to 5.1 h (4 steps) on 32 vCPUs, summing to 18 h.", "Together these used 576 vCPU-hours."]}}